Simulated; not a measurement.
{"formula": "Ca2InBi5", "space_group": "I4/mmm", "property": "relaxed structure and formation energy", "method": {"name": "r²SCAN+rVV10", "program": "dft"}, "notes": ["A learned potential took the relaxation's first steps, and DFT finished it. No distortion of lower symmetry was looked for, except any that an order of spins or orbitals brings, so the crystal may be unstable against one.", "The values with spin–orbit coupling rest on a further run, with no atom moved. All the others leave it out.", "The hull is built from a list of measured and predicted phases of these elements, in the same method. Most of those were relaxed by a learned potential and then loosely by DFT, which in a few left the potential's cell as it was.", "Without spin–orbit coupling, which lowers free atoms of Tl, Pb, Bi and Po, the cohesive energy is too high.", "The states at the Fermi level are averaged over about 0.1 eV.", "A label such as Bi1 counts that element's sites, in the structure's order.", "The formation energy is relative to fcc Ca, fcc In and rhombohedral Bi.", "Our list of phases has no other structure of this formula, so none was compared."], "values": {"formation_energy_eV_per_atom": -0.432, "energy_above_hull_meV_per_atom": 78, "cohesive_energy_eV_per_atom": 2.91, "band_gap_eV": 0.0, "states_at_fermi_level_per_eV_per_atom": 0.48, "unenhanced_sommerfeld_coefficient_mJ_per_K2_per_mol_of_atoms": 1.14, "density_g_per_cm3": 8.71, "volume_Å3_per_atom": 29.54, "magnetic_order": "none", "formation_energy_with_spin_orbit_eV_per_atom": -0.429, "band_gap_with_spin_orbit_eV": 0.0, "states_at_fermi_level_with_spin_orbit_per_eV_per_atom": 0.57, "dimensions_of_bonding": 3, "is_polar": false, "nearest_neighbours_Å": {"Bi–Bi": 3.43, "Ca–Bi": 3.43, "In–Bi": 3.43}, "neighbours": {"Ca": "10 Bi (8 at 3.43 and 2 at 3.55 Å) and 2 In at 3.55 Å [cuboctahedron]", "In": "8 Bi at 3.43 Å and 4 Ca at 3.55 Å", "Bi1": "8 Bi at 3.43 Å and 4 Ca at 3.55 Å", "Bi2": "4 Ca at 3.43 Å, 2 In at 3.43 Å and 6 Bi (2 at 3.43 and 4 at 3.55 Å) [cuboctahedron]"}, "lowest_mixture_of_other_formulas": [{"formula": "Ca5In2Bi6", "space_group": "Pbam", "share_of_atoms": 0.65, "formation_energy_eV_per_atom": -0.781, "structure_is_by_analogy": true}, {"formula": "Bi", "share_of_atoms": 0.3}, {"formula": "InBi", "space_group": "F-43m", "share_of_atoms": 0.05, "formation_energy_eV_per_atom": -0.04, "structure_is_from": "the Materials Project"}], "energy_above_that_mixture_meV_per_atom": 78}, "structure": {"cell": {"a": 7.106, "c": 9.36}, "sites": [["Ca", "4c", 0, 0.5, 0], ["In", "2a", 0, 0, 0], ["Bi", "2b", 0, 0, 0.5], ["Bi", "8f", 0.25, 0.25, 0.25]], "relaxed_in": "r²SCAN+rVV10", "before_relaxation": {"source": "a calculated one from the Alexandria database", "space_group": "Fmmm", "cell": {"a": 9.48, "b": 10.041, "c": 10.281}, "sites": [["Ca", "8c", 0, 0.25, 0.25], ["In", "4a", 0, 0, 0], ["Bi", "4b", 0, 0, 0.5], ["Bi", "8d", 0.25, 0, 0.25], ["Bi", "8e", 0.25, 0.25, 0]]}}, "notes_on_the_results": {"notes": ["The crystal's relaxation began in space group Fmmm with 8 atoms in the primitive cell, and ended within 0.03 Å of the higher symmetry of space group I4/mmm.", "The InBi in the mixture lies 13 meV per atom below a measured form, which is in space group P4/nmm (COD 9008957).", "No moments survive from a start with parallel spins."], "on_the_method": {"known_error": "On compounds with a large volume per atom in our tests, it missed measured formation enthalpies by 0.06 eV per atom and volumes by 1.7% on average. Its competing phases and elements may have used any of our builds. Put on one zero, their energies agreed within 0.13 meV per atom in nine of ten, but about one magnetic run in fifty ended in another state."}}, "run_times": {"relaxation_and_ground_state": ["The learned potential PET-MAD, first guess at the structure, which DFT may not use (8 atoms): 14 s on 4 vCPUs (AMD EPYC).", "r²SCAN+rVV10 single point, 3 runs (8 atoms): from 11 s (128 k-points, light settings) to 17 s (128 k-points, spin-polarised, light settings) on 4 vCPUs (Intel Xeon), summing to 44 s.", "r²SCAN+rVV10 relaxation, 2 runs (8 atoms): 17 s (192 k-points, 10 steps) and 32 s (384 k-points, 8 steps) on 16 vCPUs.", "r²SCAN+rVV10 single point with band energies (8 atoms, 6×6×6 k-mesh, bands at 171 k-points): 7 s on 16 vCPUs (AMD EPYC).", "r²SCAN+rVV10 single point with density of states (8 atoms, 75 k-points, 600-point k-mesh for the density of states): 11 s on 16 vCPUs (Intel Xeon).", "r²SCAN+rVV10+SOC single point with density of states (8 atoms, 75 k-points, 600-point k-mesh for the density of states): 27 s on 16 vCPUs (Intel Xeon).", "Together these used 29 vCPU-minutes."]}}